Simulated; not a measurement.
{"formula": "BaCuSF", "space_group": "P4/nmm", "property": "an insulator's quasiparticle gap, as photoemission measures it", "method": {"name": "G₀W₀, starting from the crystal as relaxed in r²SCAN", "program": "dft", "settings": {"start": "r²SCAN"}, "as_run": ["G₀W₀ from r²SCAN, by the DFT code, on the structure that r²SCAN relaxed in the DFT code, with the screening's full dependence on frequency and without spin–orbit coupling or phonons."], "by_quantity": ["band gap, least direct gap: G₀W₀ from r²SCAN"], "in_general": "One step of many-body perturbation theory corrects a starting functional's band edges for screened exchange and correlation. Excitons, phonons and spin–orbit coupling, which usually lower absorption edges, are left out. Started from r²SCAN it averaged 0.1 eV above 24 simple solids' measured gaps, and started from HSE06 0.3, scattering by 0.2. Those tests extrapolated the basis, where this calculation takes the DFT code's correction for it, and their errors needn't hold where compact d or f levels form a band edge. The DFT code calculates the quasiparticle levels. Our own scripts extrapolate them in k-points, apply the DFT code's correction for the incomplete basis, interpolate the corrections onto the crystal's denser bands, and for heavy atoms may estimate spin–orbit coupling from its effect in r²SCAN."}, "notes": ["G₀W₀ from r²SCAN, by the DFT code, on the structure that r²SCAN relaxed in the DFT code, with the screening's full dependence on frequency and without spin–orbit coupling or phonons."], "caution": "Some of these results are doubtful; see the notes after them.", "values": {"band_gap_by_G₀W₀_from_r²SCAN_in_eV": 3.15, "least_direct_gap_by_G₀W₀_from_r²SCAN_in_eV": 3.15, "excess_of_the_least_direct_gap_over_the_band_gap_by_G₀W₀_from_r²SCAN_in_eV": 0}, "structure": {"origin_choice": 2, "cell": {"a": 4.092, "c": 9.071}, "sites": [["Ba", "2c", 0.25, 0.25, 0.3209], ["Cu", "2a", 0.75, 0.25, 0], ["S", "2c", 0.25, 0.25, 0.8568], ["F", "2b", 0.75, 0.25, 0.5]], "relaxed_in": "r²SCAN", "starting_structure": "a calculated one from the Materials Project"}, "notes_on_the_results": {"notes": ["Band gap by G₀W₀: 3.15 eV, direct, at Γ. Other k-points, in another valley or along a flat band, lie so near an edge in energy that whether the gap is direct is too close to tell. Taken at face value, the valence band is 0.01 eV lower at Z than at Γ.", "In r²SCAN, G₀W₀'s two edge states lie 1.86 eV apart. With bare exact exchange in place of r²SCAN's exchange and correlation they would lie 10.8 eV apart, so screening takes back 7.7 eV. The quasiparticles' weights Z are 0.73 at the top and 0.80 at the bottom.", "Convergence: 50 k-points, with the screening and the empty bands cut off at 100 eV, give an unconverged 2.62 eV between the final edge states. Extrapolating the mesh, from 16 and 50 points, changes that by +0.02 eV. The DFT code's own correction for the incomplete basis, taken from two further runs on that finer mesh, one without it and one with it and with the program's own choice of bands and screening cutoff, changes those states' separation by +0.51 eV. The numerical error is about ±0.25 eV, mostly from the basis. That error's share from the basis isn't measured for this crystal, but is taken as 40% of the correction, and at least 0.25 eV.", "The compact d levels of Cu converge very slowly with the basis in GW, so where they form a band edge, the gap rests on the DFT code's correction for that basis, and may be off by a few tenths of an eV. Spin–orbit coupling changes r²SCAN's gap by under 0.02 eV."], "on_the_method": {"caveats": ["The compact d levels of Cu converge very slowly with the basis in GW, so where they form a band edge, the gap rests on the DFT code's correction for that basis, and may be off by a few tenths of an eV.", "The numerical error is about ±0.25 eV, mostly from the basis. That error's share from the basis isn't measured for this crystal, but is taken as 40% of the correction, and at least 0.25 eV."], "uncertainty_of_the_calculation": {"band gap": "0.25 eV"}}}, "run_times": {"this_calculation": ["G₀W₀@r²SCAN quasiparticle energies with their ground state, 2 runs (8 atoms, 387 bands, 100 eV screening cutoff): 9 s (16 k-points) and 19 s (50 k-points) on 4 vCPUs (AMD EPYC).", "G₀W₀@r²SCAN quasiparticle energies without the basis correction, with their ground state (8 atoms, 50 k-points, 387 bands, 100 eV screening cutoff): 1.8 min on 4 vCPUs (Intel Xeon).", "G₀W₀@r²SCAN quasiparticle energies with the basis correction, with their ground state (8 atoms, 50 k-points, 250 bands, 100 eV screening cutoff): 1.7 min on 4 vCPUs (Intel Xeon).", "r²SCAN single point with band energies (8 atoms, 64 k-points, bands at 12 k-points): 5 s on 4 vCPUs (AMD EPYC).", "r²SCAN+SOC single point with band energies (8 atoms, 64 k-points, with a search for the band edges over many further k-points): 21 s on 16 vCPUs (Intel Xeon).", "Together these used 22 vCPU-minutes."]}}